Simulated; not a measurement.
{"formula": "Na2DyTmS4", "space_group": "P2/m", "property": "band gap", "method": {"name": "HSE06, without phonons or spin–orbit coupling", "program": "our DFT code", "known_error": "In our tests on six semiconductors with 4f electrons in the core, HSE06's gap was narrower than the measured one, mostly an edge of absorption, by 0.35 eV on average and by up to 0.6."}, "notes": ["Real 4f levels can lie within the gap, and absorb light below it.", "Coordinates of k are in the reciprocal axes of the conventional cell.", "The remaining notes are on the crystal's structure and ground state.", "Dy and Tm are calculated as trivalent, with their 4f electrons held in the core, so those moments and levels are left out. Their PAW files are pslibrary's, regenerated with an added f projector that was set by agreement with VASP.", "Tm's empty 4f level may really lie below the conduction band, and narrow the gap."], "values": {"band_gap_eV": 3.22, "gap_type": "direct", "valence_top_at": "Γ", "conduction_bottom_at": "Γ", "least_direct_gap_eV": 3.22}, "structure": {"cell": {"a": 6.826, "b": 3.941, "c": 6.992, "beta": 108.99}, "sites": [["Na", "1a", 0, 0, 0], ["Na", "1e", 0.5, 0.5, 0], ["Dy", "1f", 0, 0.5, 0.5], ["Tm", "1g", 0.5, 0, 0.5], ["S", "2m", 0.2456, 0, 0.7274], ["S", "2n", 0.261, 0.5, 0.2741]], "relaxed_in": "r²SCAN", "starting_structure": "a calculated one from the Alexandria database"}, "ground_state": {"method": "r²SCAN", "program": "our DFT code", "energy_above_hull_meV_per_atom": 1, "band_gap_eV": 2.69, "magnetic_order_without_4f_moments": "none"}, "notes_on_the_results": {"notes": ["The conduction bands are as low at the zone-boundary point k = (0.5, 0.5, −0.5), to within 0.01 eV."]}, "run_times": {"this_property": ["Our DFT code, HSE06 single point with band energies (8 atoms, 54 k-points, bands at 4 k-points): 1.7 min on 16 vCPUs (Intel Xeon)."]}}